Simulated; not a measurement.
{"formula": "Ba3RhAg2", "space_group": "Pnma", "property": "relaxed structure and formation energy", "method": {"name": "r²SCAN", "program": "dft", "known_error": "On alloys and other crystals with few anions or none in our tests, it missed measured formation enthalpies by 0.05 eV per atom and volumes by 1.5% on average. Its competing phases and elements may have used any of our builds. Put on one zero, their energies agreed within 0.13 meV per atom in nine of ten, but about one magnetic run in fifty ended in another state."}, "notes": ["A learned potential took the relaxation's first steps, and DFT finished it. No distortion of lower symmetry was looked for, except any that an order of spins or orbitals brings, so the crystal may be unstable against one.", "The hull is built from a list of measured and predicted phases of these elements, in the same method. Most of those were relaxed by a learned potential and then loosely by DFT, which in a few left the potential's cell as it was.", "In our tests the cohesive energies of 22 transition metals missed by 0.4 eV per atom on average, and a compound carries its elements' errors in proportion.", "The states at the Fermi level are averaged over about 0.1 eV.", "A label such as Ba1 counts that element's sites, in the structure's order.", "The formation energy is relative to bcc Ba, fcc Rh and fcc Ag.", "Our list of phases has no other structure of this formula, so none was compared."], "structure": {"cell": {"a": 13.41, "b": 4.638, "c": 13.176}, "sites": [["Ba", "4c", 0.0474, 0.25, 0.1314], ["Ba", "4c", 0.2365, 0.25, 0.7948], ["Ba", "4c", 0.3863, 0.25, 0.0488], ["Rh", "4c", 0.1259, 0.25, 0.3681], ["Ag", "4c", 0.2975, 0.25, 0.4893], ["Ag", "4c", 0.484, 0.25, 0.8131]], "relaxed_in": "r²SCAN", "before_relaxation": {"source": "a calculated one from the Alexandria database", "space_group": "Pnma", "cell": {"a": 13.492, "b": 4.707, "c": 13.223}, "sites": [["Ba", "4c", 0.0494, 0.25, 0.1303], ["Ba", "4c", 0.2335, 0.25, 0.7942], ["Ba", "4c", 0.3868, 0.25, 0.0501], ["Rh", "4c", 0.1253, 0.25, 0.369], ["Ag", "4c", 0.2984, 0.25, 0.4906], ["Ag", "4c", 0.4825, 0.25, 0.8121]]}}, "values": {"formation_energy_eV_per_atom": -0.24, "energy_above_hull_meV_per_atom": 17, "cohesive_energy_eV_per_atom": 3.12, "band_gap_eV": 0.0, "states_at_fermi_level_per_eV_per_atom": 0.62, "unenhanced_sommerfeld_coefficient_mJ_per_K2_per_mol_of_atoms": 1.46, "density_g_per_cm3": 5.92, "volume_Å3_per_atom": 34.15, "magnetic_order": "none", "dimensions_of_bonding": 3, "is_polar": false, "nearest_neighbours_Å": {"Rh–Ag": 2.8, "Ba–Rh": 3.12}, "neighbours": {"Ba1": "1 Rh at 3.29 Å and 5 Ag (2 at 3.36, 2 at 3.63 and 1 at 3.71 Å)", "Ba2": "2 Rh at 3.12 Å, 5 Ag at 3.33 to 4.11 Å and 5 Ba (1 at 3.90, 2 at 4.29 and 2 at 4.31 Å)", "Ba3": "3 Rh (2 at 3.33 and 1 at 3.39 Å), 5 Ag (1 at 3.37, 2 at 3.42 and 2 at 3.47 Å) and 5 Ba (1 at 3.90, 2 at 4.04 and 2 at 4.31 Å)", "Rh": "3 Ag (1 at 2.80 and 2 at 2.84 Å) and 6 Ba at 3.12 to 3.39 Å", "Ag1": "1 Rh at 2.80 Å and 7 Ba at 3.47 to 3.71 Å", "Ag2": "2 Rh at 2.84 Å (109° apart) and 7 Ba at 3.33 to 3.67 Å"}, "lowest_mixture_of_other_formulas": [{"formula": "BaAg2", "space_group": "P6/mmm", "share_of_atoms": 0.5, "formation_energy_eV_per_atom": -0.291, "structure_is_from": "the Materials Project"}, {"formula": "Ba3Rh", "space_group": "C2/m", "share_of_atoms": 0.333, "formation_energy_eV_per_atom": -0.224, "structure_is_by_analogy": true}, {"formula": "BaRh", "space_group": "R-3m", "share_of_atoms": 0.167, "formation_energy_eV_per_atom": -0.223, "structure_is_from": "Alexandria"}], "energy_above_that_mixture_meV_per_atom": 17}, "notes_on_the_results": {"notes": ["The BaAg₂ in the mixture lies 7 meV per atom below a measured form, which is in space group Imma (COD 2009180).", "No lower state came from starting with parallel spins."]}, "run_times": {"relaxation_and_ground_state": ["The learned potential PET-MAD, first guess at the structure, which DFT may not use (24 atoms): 17 s on 4 vCPUs (AMD EPYC).", "r²SCAN single point, 2 runs (24 atoms): 49 s (40 k-points, light settings) and 96 s (12 k-points, spin-polarised) on 4 vCPUs (Intel Xeon).", "r²SCAN single point, 3 runs (24 atoms): from 21 s to 42 s (both of those: 40 k-points, spin-polarised, light settings) on 16 vCPUs (Intel Xeon), summing to 89 s.", "r²SCAN relaxation (24 atoms, 48 k-points, 5 steps): 18 s on 16 vCPUs (AMD EPYC).", "r²SCAN single point with band energies (24 atoms, 81 k-points, bands at 87 k-points): 69 s on 16 vCPUs (Intel Xeon).", "Together these used 58 vCPU-minutes."]}}